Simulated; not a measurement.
{"material": "amorphous Si₉₀Ti₁₀ oxide", "family": "silicate glasses and oxynitrides", "design": {"base": "Si", "second": "Ti", "second_percent": 10, "third": null, "third_percent": 0, "fourth": null, "fourth_percent": 0, "nitrogen": 0}, "nominal_atomic_percent": {"O": 66.67, "Si": 30.0, "Ti": 3.33}, "method": "One cell of this glass, which learned potentials quenched from the melt and DFT then relaxed. One cell's values scatter about the glass's. Springs kept the hot anions from pairing. So fast a quench leaves more disorder than a real glass has, and the composition may really crystallise or unmix. VASP then calculated the cells in r²SCAN+rVV10 at one k-point, without spin. A cell counts as relaxed if no force is over 0.15 eV/Å. A learned potential proposes how the ions follow a strain or a field, and directions in which it slides are pinned. That can leave one cell's modulus a fifth too high. The moduli are Voigt's averages, an upper bound. Neighbours are counted within 1.32 times the cation's usual distance to its three nearest anions, and their means are over the cations. The mean bond length averages each kind of bond's median. The formation energy is from the elements' crystals and molecules, whose runs had their own cutoff and k-meshes, with no correction. The electrons' responses are plain r²SCAN's. The spectrum is of independent electrons on a finer mesh, with the empty bands raised by HSE06's shift. Tauc's line is fitted where α is 30,000 to 100,000 per cm, and no gap is given where it ends well below the cells' lowest transitions. The index is at 633 nm, from ε∞ in a finite field, with that spectrum's dispersion.", "check_against_measurements": {"summary": "Against measurements on dense films and bulk glasses of oxides and oxynitrides, this method's mean error, and its root-mean-square error in a change, were: density 1% low and 5% (45 cases); Young's modulus 18% low and 21% (29 cases); index 1% high and 3% (34 cases); dielectric constant κ 3% low and 37% (76 cases); Tauc gap 13% low and 23% (31 cases, and 1 with no value). Over amorphous materials of all sorts, they were 1% high and 2% for 50 bond lengths, and 1% high and 13% for 53 coordination numbers. No formation energy or thermal conductivity was compared.", "properties": {"density": {"bar": "met", "least_change_taken_as_resolved": "12%"}, "Young's modulus": {"bar": "missed, with an error in a change of 21% (23% among films), against a bar of 11% and 64% for predicting no change", "least_change_taken_as_resolved": "26%"}, "refractive index": {"bar": "missed, with an error in a change of 4.1% among films, against a bar of 3.5% and 19% for predicting no change", "least_change_taken_as_resolved": "7%"}, "dielectric constant κ": {"bar": "missed, with an error in a change of 37% (45% among films), against a bar of 15% and 90% for predicting no change", "least_change_taken_as_resolved": "57%"}, "Tauc gap": {"bar": "missed, with an error in a change of 23%, against a bar of 9% and 39% for predicting no change", "least_change_taken_as_resolved": "26%"}, "mean bond length": {"bar": "missed, with an error in a change of 2.7% among films, against a bar of 2% and 22% for predicting no change", "least_change_taken_as_resolved": "4%"}, "mean coordination number": {"bar": "missed, with an error in a change of 13% (15% among films), against a bar of 10% and 69% for predicting no change", "least_change_taken_as_resolved": "17%"}}}, "atoms_in_the_cell": {"O": 66, "Si": 30, "Ti": 3}, "density_g_per_cm3": 2.335, "youngs_modulus_gpa": 51.03, "mean_coordination": 4.03, "mean_bond_length_angstrom": 1.637, "formation_energy_ev_per_atom": -3.006, "static_dielectric_constant": 4.274, "refractive_index": 1.522, "bulk_modulus_gpa": 29.182, "shear_modulus_gpa": 21.112, "electronic_dielectric_constant": 2.284, "hse06_gap_between_levels_at_gamma_ev": 5.297, "failures": [], "structure_from_the_learned_potential": {"cubic_cell_side_angstrom": 11.337, "positions_angstrom": {"O": [[3.906, 3.599, 2.44], [10.431, 6.762, 0.502], [0.974, 4.983, 8.554], [8.236, 10.87, 5.756], [6.134, 3.553, 3.924], [10.855, 4.18, 0.01], [2.393, 9.556, 3.691], [9.579, 1.964, 10.703], [9.038, 8.379, 5.448], [8.596, 0.01, 0.99], [6.655, 8.717, 6.339], [4.925, 9.954, 7.869], [5.949, 0.642, 5.435], [4.276, 7.526, 7.08], [5.403, 5.651, 2.488], [7.886, 3.932, 8.813], [0.136, 1.803, 1.071], [1.5, 1.875, 6.061], [3.618, 6.187, 9.246], [7.042, 5.982, 7.95], [1.54, 7.818, 8.271], [3.297, 0.236, 5.0], [11.215, 9.013, 4.213], [0.3, 1.954, 3.734], [2.607, 10.24, 9.166], [4.059, 2.449, 5.763], [1.086, 8.232, 1.987], [7.009, 1.322, 10.697], [2.624, 3.175, 7.939], [3.262, 6.813, 1.369], [8.205, 8.141, 0.349], [6.566, 3.864, 6.463], [0.946, 5.561, 1.722], [7.526, 0.386, 3.316], [11.161, 3.882, 5.831], [11.244, 7.019, 6.101], [4.411, 9.29, 5.287], [2.154, 5.651, 6.297], [4.624, 1.815, 0.641], [10.062, 8.59, 9.951], [0.517, 10.915, 2.466], [4.144, 5.108, 4.662], [5.789, 7.676, 1.097], [9.739, 5.482, 7.672], [8.652, 9.295, 7.857], [3.501, 0.805, 7.727], [11.065, 10.294, 8.313], [8.062, 2.189, 5.109], [4.769, 1.344, 3.248], [7.827, 6.704, 2.586], [8.289, 4.826, 4.507], [4.993, 5.373, 11.267], [9.663, 4.824, 2.188], [5.195, 4.131, 8.855], [0.733, 2.562, 9.836], [1.849, 3.945, 4.312], [8.901, 11.006, 9.747], [1.974, 9.79, 6.33], [2.891, 3.996, 10.31], [7.424, 9.31, 2.468], [10.11, 6.662, 3.834], [8.75, 6.251, 9.99], [2.138, 6.556, 3.777], [6.014, 11.018, 1.108], [2.417, 1.41, 2.139], [4.79, 0.104, 10.024]], "Si": [[5.105, 8.863, 6.682], [0.815, 2.884, 4.978], [4.569, 1.2, 4.836], [0.834, 1.183, 2.385], [2.553, 5.333, 4.751], [4.218, 4.869, 9.951], [7.295, 7.918, 1.657], [6.531, 4.401, 7.984], [1.862, 6.81, 2.19], [9.666, 9.827, 8.98], [5.603, 0.73, 11.268], [2.994, 10.009, 5.091], [8.909, 5.736, 3.304], [10.438, 7.789, 4.936], [11.005, 2.597, 11.083], [1.735, 3.678, 9.191], [3.897, 2.026, 2.07], [8.133, 9.349, 6.339], [10.8, 5.325, 1.129], [2.913, 2.032, 6.862], [9.379, 7.449, 10.849], [3.989, 10.964, 8.718], [4.814, 6.39, 1.187], [0.918, 9.451, 3.055], [7.312, 3.632, 5.036], [7.483, 0.676, 4.898], [8.464, 5.473, 8.639], [8.531, 0.757, 10.874], [7.391, 10.851, 1.973], [4.904, 4.446, 3.4]], "Ti": [[0.023, 5.357, 6.93], [1.373, 9.588, 8.019], [2.834, 6.693, 7.748]]}}, "structure_relaxed_by_dft": {"cubic_cell_side_angstrom": 11.324, "positions_angstrom": {"O": [[3.902, 3.603, 2.448], [10.423, 6.758, 0.514], [0.949, 4.98, 8.545], [8.232, 10.846, 5.747], [6.126, 3.534, 3.935], [10.85, 4.182, 11.312], [2.388, 9.551, 3.674], [9.559, 1.969, 10.676], [9.035, 8.353, 5.436], [8.581, 0.02, 0.988], [6.654, 8.695, 6.323], [4.92, 9.958, 7.835], [5.939, 0.643, 5.44], [4.273, 7.523, 7.068], [5.414, 5.642, 2.501], [7.889, 3.931, 8.807], [0.132, 1.813, 1.058], [1.487, 1.876, 6.058], [3.616, 6.166, 9.236], [7.011, 5.98, 7.967], [1.522, 7.782, 8.284], [3.29, 0.232, 5.014], [11.2, 9.0, 4.188], [0.285, 1.961, 3.726], [2.604, 10.208, 9.141], [4.048, 2.457, 5.751], [1.09, 8.221, 1.97], [6.993, 1.326, 10.677], [2.62, 3.202, 7.919], [3.267, 6.797, 1.377], [8.203, 8.144, 0.349], [6.561, 3.862, 6.467], [0.953, 5.54, 1.723], [7.508, 0.403, 3.316], [11.141, 3.896, 5.823], [11.263, 7.036, 6.098], [4.415, 9.271, 5.256], [2.145, 5.648, 6.301], [4.608, 1.82, 0.636], [10.072, 8.586, 9.942], [0.509, 10.909, 2.453], [4.143, 5.109, 4.672], [5.791, 7.665, 1.101], [9.699, 5.508, 7.629], [8.648, 9.27, 7.847], [3.49, 0.822, 7.729], [11.054, 10.289, 8.284], [8.061, 2.181, 5.124], [4.758, 1.337, 3.244], [7.838, 6.7, 2.584], [8.28, 4.816, 4.503], [4.993, 5.352, 11.27], [9.657, 4.804, 2.18], [5.191, 4.109, 8.866], [0.728, 2.548, 9.804], [1.853, 3.937, 4.315], [8.89, 10.988, 9.736], [1.991, 9.74, 6.325], [2.875, 3.988, 10.307], [7.422, 9.307, 2.475], [10.124, 6.627, 3.838], [8.757, 6.25, 9.978], [2.127, 6.552, 3.781], [6.003, 11.011, 1.108], [2.405, 1.418, 2.147], [4.78, 0.098, 10.009]], "Si": [[5.104, 8.855, 6.659], [0.803, 2.886, 4.974], [4.56, 1.2, 4.834], [0.819, 1.191, 2.375], [2.549, 5.328, 4.755], [4.211, 4.854, 9.954], [7.297, 7.914, 1.661], [6.522, 4.392, 7.99], [1.861, 6.797, 2.188], [9.662, 9.815, 8.964], [5.587, 0.732, 11.251], [2.993, 9.99, 5.076], [8.911, 5.719, 3.3], [10.438, 7.774, 4.923], [10.989, 2.597, 11.053], [1.724, 3.68, 9.177], [3.885, 2.03, 2.072], [8.133, 9.324, 6.328], [10.794, 5.312, 1.124], [2.904, 2.043, 6.853], [9.38, 7.45, 10.842], [3.979, 10.952, 8.699], [4.821, 6.376, 1.2], [0.915, 9.444, 3.033], [7.309, 3.624, 5.043], [7.474, 0.673, 4.902], [8.45, 5.481, 8.63], [8.516, 0.759, 10.853], [7.38, 10.848, 1.977], [4.905, 4.44, 3.413]], "Ti": [[0.013, 5.365, 6.923], [1.365, 9.549, 8.009], [2.835, 6.694, 7.74]]}}, "run_times": ["melt and quench on the learned potential PET-MAD-S 1.6, 4 runs (99 atoms): 2,893 to 7,351 s each on 4 vCPUs (AMD EPYC, Intel Xeon).", "r²SCAN+rVV10 relaxation in VASP, 6 runs (99 to 102 atoms): 250 to 621 s each on 16 vCPUs (AMD EPYC, Intel Xeon).", "r²SCAN response to a field in VASP, 4 runs (99 to 102 atoms): 896 to 1,639 s each on 16 vCPUs (AMD EPYC, Intel Xeon).", "r²SCAN response to a field in VASP (again, by damped steps, as the Born charges had missed their sum rule), 2 runs (99 atoms): 1,004 to 1,491 s each on 16 vCPUs (Intel Xeon).", "r²SCAN+rVV10 force constants in VASP, 4 runs (99 to 102 atoms): 470 to 742 s each on 16 vCPUs (AMD EPYC, Intel Xeon).", "r²SCAN+rVV10 elastic constants in VASP, 6 runs (99 to 102 atoms): 766 to 2,201 s each on 16 vCPUs (AMD EPYC, Intel Xeon).", "HSE06 levels in VASP, 4 runs (99 to 102 atoms): 141 to 294 s each on 16 vCPUs (AMD EPYC, Intel Xeon).", "r²SCAN optical spectrum in VASP, 4 runs (99 to 102 atoms): 630 to 977 s each on 16 vCPUs (AMD EPYC).", "melt and quench on the learned potential PET-MAD-S 1.6 (with VASP's single points, to correct its pressure), 2 runs (102 atoms): 5,487 to 5,518 s each on 4 vCPUs (AMD EPYC)."]}